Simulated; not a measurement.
{"reaction": "Pb(OMe)2 → PbH(OMe) + HCHO", "what": "β-Hydride elimination from OMe in dimethoxolead, in the gas", "ligands": {"OMe": "methoxo"}, "about": "Each species is calculated as one uncharged molecule in vacuum, in its lowest form found, whatever its form in a real solid, liquid or vapour. Molecules are chosen to fill series, and some have never been made.", "series": ["β-Hydride elimination from OMe in M(OMe)2, in the gas", "β-Hydride elimination from X in PbX2, in the gas"], "method": {"program": "Our DFT code, in Gaussian basis sets, with all electrons and scalar relativity (X2C).", "structures": "Shapes, conformers and spins were searched with the learned potential OrbMol-v2. The lowest few of each spin were then relaxed in PBE0-D3(BJ), which also gave the harmonic vibrations. That used x2c-TZVPPall on C and H, and the energies' basis on other atoms.", "energies": "Single points on those structures, each with a search for lower electronic states, in x2c-TZVPPall (quadruple zeta from K on) with added diffuse functions, and with no counterpoise correction. Open shells are unrestricted, and so is a singlet where that lowers it. Each species has the spin that is lowest in ωB97M-V, which is the main method. ωB97M(2) is a double hybrid.", "CCSD(T)": "On restricted Hartree–Fock orbitals, in x2c-TZVPPall, plus MP2's change on going to x2c-QZVPPall with added diffuse functions. Hf to Hg instead have cc-pwCVTZ-PP and cc-pwCVQZ-PP, with core potentials. The valence is correlated, with any shells just under it, and the rest is frozen. It isn't extrapolated to a complete basis.", "ωB97M-V in PySCF": "A repeat in a second code, PySCF, on the same structures, in def2-TZVPPD, which has core potentials beyond Kr and otherwise no relativity.", "thermal_terms": "An ideal gas at 1 bar, of rigid rotors with PBE0-D3(BJ)'s unscaled harmonic vibrations. The entropy of modes under about 100 cm⁻¹ is damped by Grimme's formula. Only one conformer counts, so entropies and free energies of floppy molecules are rough. All the methods share these terms, and the spin–orbit shift.", "charges_and_bond_orders": "Intrinsic charges and spin populations come from our DFT code's own form of intrinsic atomic orbitals, and bond orders are Wiberg–Mayer indices in similar orbitals.", "spin_orbit_coupling": "Its shift is that of self-consistent two-component PBE0, in a triple-zeta basis with spin–orbit core potentials on heavy atoms. A light degenerate radical has its first-order lowering instead, and a free F, Cl or Br atom has its hydride's shift plus that lowering (an atom's from our DFT code's built-in PBE atom)."}, "check_against_measurements": "This kind of step is unchecked, as the check had no such case. On 16 measured enthalpies of reductive elimination (of H2, CH4, SiH4 or a halogen, mostly from groups 13 and 14), ωB97M-V is off by a mean of 11 kJ/mol (3.7%), and passes the marks that were set beforehand.", "check_of_the_search": "Of 139 random reactions that were searched again, with 2.5 times the effort and other random starts, 0 of 263 species and 2 of 32 saddles came out over 4 kJ/mol lower. The largest fall in a barrier was 41 kJ/mol (13%). The reaction enthalpies moved by a mean of 0.1 kJ/mol (0.04%). That leaves out 1 whose repeat hadn't ended.", "products_less_reactants": {"enthalpy_at_298_K_kJ_per_mol": {"ωB97M-V": 143.2, "PBE0-D3(BJ)": 152.9, "r²SCAN-D4": 158.0, "ωB97M(2)": 149.8, "CCSD(T)": 145.0, "ωB97M-V in PySCF": 142.0}, "agreement": "The 6 values agree on its sign. They span 16 kJ/mol, or 11% of ωB97M-V's.", "its_parts_kJ_per_mol": {"ωB97M-V electronic energy": 172.6, "spin–orbit shift": -7.3, "PBE0-D3(BJ) zero-point energy": -23.7, "heating to 298 K": 1.6}, "PBE0-D3(BJ)_entropy_at_298_K_J_per_mol_K": 146, "ωB97M-V_Gibbs_energy_at_1_bar_kJ_per_mol": {"298 K": 100, "500 K": 68, "700 K": 36}, "D3(BJ)_dispersion's_part_of_PBE0's_value_kJ_per_mol": 5.9}, "barrier": {"path": "One step, in the reactant's spin, in which a hydrogen moves from the ligand's β carbon to the centre, through a four-membered ring. No other mechanism was searched, and one may be faster.", "search": "It's the lowest found in 24 tries with the learned potential OrbMol-v2, refined in ωB97M-V. It was followed downhill to both sides in ωB97M-V too.", "check_against_measurements": "This reaction counts as unchecked, as the check had too few cases like it. A check on 9 measured activation energies (of β-hydride elimination from alkyls of B, Al and Ga, and of the decay of SiH4, Si2H6 and GeH4) missed its marks, as only 5 gave a saddle in PBE0. With ωB97M-V added for such saddles, 9 of the same cases give one, and ωB97M-V is off by a mean of 10 kJ/mol (6.3%), and most on Si2H6, whose saddle lies under its products. Its changes between like molecules are 83% off, and too few are clear for a verdict.", "notes": ["PBE0-D3(BJ) gave no saddle here that could be followed down to both sides, so for this barrier the structures and vibrations of the saddle and the reactants are ωB97M-V's.", "In enthalpy the saddle lies below the separate products, so parting those takes more than this barrier."], "from_the_separate_reactants_to_the_saddle_without_tunnelling": {"enthalpy_at_298_K_kJ_per_mol": {"ωB97M-V": 122.7, "PBE0-D3(BJ)": 121.9, "r²SCAN-D4": 119.2, "ωB97M(2)": 130.6, "CCSD(T)": 126.9, "ωB97M-V in PySCF": 121.7}, "agreement": "The 6 values agree on its sign. They span 11 kJ/mol, or 9% of ωB97M-V's.", "its_parts_kJ_per_mol": {"ωB97M-V electronic energy": 141.7, "spin–orbit shift": -0.3, "ωB97M-V zero-point energy": -17.1, "heating to 298 K": -1.7}, "ωB97M-V_entropy_at_298_K_J_per_mol_K": -9, "ωB97M-V_Gibbs_energy_at_1_bar_kJ_per_mol": {"298 K": 125, "500 K": 126, "700 K": 126}, "D3(BJ)_dispersion's_part_of_PBE0's_value_kJ_per_mol": -2.7}, "saddle_in_ωB97M-V_with_PBE0's_charges_and_orders": {"imaginary_wavenumber_cm⁻¹": 265, "breaking": [{"bond": "C–H", "length_Å": 1.973, "order": 0.18}, {"bond": "Pb–O", "length_Å": 2.471, "order": 0.26}], "forming": [{"bond": "Pb–H", "length_Å": 1.929, "order": 0.67}], "moving_hydrogen's_intrinsic_charge_e": -0.19, "centre's_intrinsic_charge_e": 0.81, "atoms_Å": "Pb 0.000 0.000 0.000; C -0.105 -2.272 1.632; O -0.986 -2.130 0.772; H -0.225 -1.861 2.641; H 1.180 -0.814 1.291; H 0.723 -2.974 1.484; C -0.871 0.984 2.825; O -0.942 1.172 1.436; H 0.133 0.687 3.157; H -1.580 0.219 3.164; H -1.127 1.916 3.334"}}, "rates": {"method": "Transition-state theory for this one path, with no tunnelling or recrossing. It's capped where the step or its reverse would outrun the collisions of hard spheres 5 Å across. It's the forward rate alone, in the high-pressure limit, so a small molecule at a reactor's pressure can be far slower, and a surface far faster. The rates aren't checked against measurements, and an error of 10 kJ/mol changes one 8-fold at 300 °C. The methods share their entropies, whose error can be tenfold too, and isn't in the spread.", "200 °C": {"log10_of_the_rate_per_s": {"ωB97M-V": -0.9, "PBE0-D3(BJ)": -0.8, "r²SCAN-D4": -0.5, "ωB97M(2)": -1.8, "CCSD(T)": -1.4}, "spread_across_methods_in_powers_of_ten": 1.3, "in_ωB97M-V": {"set_by": "the saddle", "ΔH_kJ_per_mol": 123, "log10_of_the_prefactor_of_exp(−ΔH/RT)_per_s": 12.6}}, "300 °C": {"log10_of_the_rate_per_s": {"ωB97M-V": 1.6, "PBE0-D3(BJ)": 1.7, "r²SCAN-D4": 1.9, "ωB97M(2)": 0.9, "CCSD(T)": 1.2}, "spread_across_methods_in_powers_of_ten": 1.0, "in_ωB97M-V": {"set_by": "the saddle", "ΔH_kJ_per_mol": 123, "log10_of_the_prefactor_of_exp(−ΔH/RT)_per_s": 12.8}}, "400 °C": {"log10_of_the_rate_per_s": {"ωB97M-V": 3.4, "PBE0-D3(BJ)": 3.4, "r²SCAN-D4": 3.6, "ωB97M(2)": 2.7, "CCSD(T)": 3.0}, "spread_across_methods_in_powers_of_ten": 0.9, "in_ωB97M-V": {"set_by": "the saddle", "ΔH_kJ_per_mol": 123, "log10_of_the_prefactor_of_exp(−ΔH/RT)_per_s": 12.9}}}, "species": [{"species": "Pb(OMe)2", "name": "dimethoxolead", "formula": "C2H6O2Pb", "spin": "singlet", "spins_tried": ["singlet", "triplet"], "starts_relaxed": {"by the learned potential": 38, "by DFT, until clearly higher": 5}, "in_PBE0-D3(BJ)": {"bonds_to_the_centre": [{"ligand": "OMe", "count": 1, "distances_Å": {"Pb–O": 2.066}, "bond_order": 0.86, "relaxed_force_constant_N_per_m": 261, "ligand's_intrinsic_charge_e": -0.47}, {"ligand": "OMe", "count": 1, "distances_Å": {"Pb–O": 2.09}, "bond_order": 0.79, "relaxed_force_constant_N_per_m": 241, "ligand's_intrinsic_charge_e": -0.51}], "angles_degrees": {"O–Pb–O": [94]}, "centre's_charge_e": {"intrinsic": 0.98, "Bader": 1.24}, "dipole_moment_D": 2.77, "highest_filled_level_eV": -7.12, "orbital_gap_eV": 5.06, "zero_point_energy_kJ_per_mol": 214.5, "entropy_at_298_K_J_per_mol_K": 387, "strongest_harmonic_infrared_bands_[cm⁻¹,km/mol]": [[468, 117], [1101, 258], [1117, 186], [2952, 132], [2996, 115]], "atoms_Å": "Pb 0.000 0.000 0.000; C 1.701 2.510 -0.677; O 0.729 1.589 -1.102; H 2.068 2.305 0.334; H 1.284 3.523 -0.693; H 2.556 2.491 -1.363; C 1.183 -0.371 2.823; O 1.198 0.408 1.663; H 0.473 -1.213 2.785; H 2.175 -0.797 3.014; H 0.911 0.239 3.693"}}, {"species": "PbH(OMe)", "name": "hydrido(methoxo)lead", "formula": "CH4OPb", "spin": "singlet", "spins_tried": ["singlet", "triplet"], "starts_relaxed": {"by the learned potential": 38, "by DFT, until clearly higher": 8}, "in_PBE0-D3(BJ)": {"bonds_to_the_centre": [{"ligand": "H", "count": 1, "distances_Å": {"Pb–H": 1.863}, "bond_order": 0.94, "relaxed_force_constant_N_per_m": 144, "ligand's_intrinsic_charge_e": -0.2}, {"ligand": "OMe", "count": 1, "distances_Å": {"Pb–O": 2.074}, "bond_order": 0.89, "relaxed_force_constant_N_per_m": 260, "ligand's_intrinsic_charge_e": -0.46}], "angles_degrees": {"H–Pb–O": [93]}, "centre's_charge_e": {"intrinsic": 0.66, "Bader": 1.0}, "dipole_moment_D": 1.78, "highest_filled_level_eV": -6.94, "orbital_gap_eV": 4.51, "zero_point_energy_kJ_per_mol": 120.7, "entropy_at_298_K_J_per_mol_K": 314, "strongest_harmonic_infrared_bands_[cm⁻¹,km/mol]": [[479, 99], [1115, 185], [1564, 539], [2982, 104], [3048, 81]], "atoms_Å": "Pb 0.000 0.000 0.000; H -0.584 -1.623 0.704; C 0.196 0.155 3.106; O 0.385 0.796 1.877; H -0.508 0.725 3.724; H 1.145 0.100 3.653; H -0.194 -0.865 2.998"}}, {"species": "HCHO", "name": "formaldehyde", "formula": "CH2O", "smiles": "C=O", "spin": "singlet"}], "run_times": ["search over shapes, conformers and spins, with the learned potential OrbMol-v2, 3 runs (4 to 11 atoms): 12 to 40 s each on 4 vCPUs (Intel Xeon).", "PBE0-D3(BJ) relaxations and vibrations, in our DFT code, 3 runs (4 to 11 atoms): 8 to 695 s each on 4 vCPUs (AMD EPYC).", "single points in four functionals, with PBE0's charges and bond orders, in our DFT code, 5 runs (4 to 11 atoms): 11 to 142 s each on 4 vCPUs (AMD EPYC).", "PBE0 single points without and with spin–orbit coupling, in our DFT code, 5 runs (4 to 11 atoms): 3 to 13 s each on 4 vCPUs (AMD EPYC).", "CCSD(T) in a triple-zeta basis, and MP2 in a quadruple-zeta one, in our DFT code, 3 runs (11 atoms): 54 to 59 s each on 16 vCPUs (AMD EPYC).", "CCSD(T) in a triple-zeta basis, and MP2 in a quadruple-zeta one, in our DFT code (7 atoms): 24 s on 8 vCPUs (AMD EPYC).", "CCSD(T) in a triple-zeta basis, and MP2 in a quadruple-zeta one, in our DFT code (4 atoms): 4 s on 4 vCPUs (AMD EPYC).", "search for the saddle point, with the learned potential OrbMol-v2 (11 atoms): 118 s on 4 vCPUs (AMD EPYC).", "PBE0-D3(BJ) saddle search and vibrations, in our DFT code (11 atoms): 736 s on 4 vCPUs (AMD EPYC).", "ωB97M-V saddle search, relaxations and vibrations, in our DFT code (11 atoms): 1,380 s on 8 vCPUs (AMD EPYC)."]}